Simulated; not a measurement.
{"formula": "Ag2Cr3NbS8", "space_group": "P1", "property": "Bader charges", "method": {"name": "r²SCAN, with Bader's analysis of the density", "program": "our DFT code", "known_error": "In our tests on over 100 crystals, our DFT code's and VASP's mean charges of an element differed by 0.01 e in the median, and by about 0.3 e at most, in perchlorates, where our DFT code's match a calculation with all the electrons."}, "notes": ["Sites are numbered by element in the order of the structure's list, and are given only where an element's atoms differ by 0.05 e or more.", "A Bader charge is not an oxidation state: in a salt it's usually smaller, and in an alloy it also counts how the atoms share the space.", "Our own script averages the atoms' charges, and gives any maximum of the density on a bond between two like atoms of a non-metal or metalloid to those atoms.", "The remaining notes are on the crystal's structure and ground state.", "r²SCAN can choose the wrong magnetic order, or give one to a crystal that really has none."], "caution": "The crystal's structure or ground state is in some doubt; see the notes after the results.", "values": {"mean_charges_e": {"Ag": 0.45, "Cr": 1.4, "Nb": 2.04, "S": -0.89}, "charges_of_unlike_sites_e": {"S1": -0.93, "S2": -0.85, "S3": -0.9, "S4": -0.89, "S5": -0.89, "S6": -0.89, "S7": -0.89, "S8": -0.9, "S9": -0.87, "S10": -0.91, "S11": -0.89, "S12": -0.9, "S13": -0.85, "S14": -0.92, "S15": -0.91, "S16": -0.89}, "mean_basin_volumes_Å3": {"Ag": 24.7, "Cr": 9.5, "Nb": 11.8, "S": 25.1}}, "structure": {"cell": {"a": 6.048, "b": 6.917, "c": 14.609, "alpha": 102, "beta": 102.31, "gamma": 90.41}, "sites": [["Ag", "1a", 0, 0, 0], ["Ag", "1a", 0.0779, 0.6105, 0.5046], ["Ag", "1a", 0.2553, 0.3705, 0.0052], ["Ag", "1a", 0.8432, 0.9842, 0.5005], ["Cr", "1a", 0.1596, 0.5702, 0.7532], ["Cr", "1a", 0.1603, 0.082, 0.7509], ["Cr", "1a", 0.2047, 0.4287, 0.2525], ["Cr", "1a", 0.6616, 0.8172, 0.748], ["Cr", "1a", 0.6956, 0.1663, 0.2512], ["Cr", "1a", 0.7069, 0.6799, 0.2496], ["Nb", "1a", 0.2539, 0.907, 0.2554], ["Nb", "1a", 0.6151, 0.3448, 0.7543], ["S", "1a", 0.0388, 0.3667, 0.8481], ["S", "1a", 0.0418, 0.866, 0.8415], ["S", "1a", 0.2627, 0.2835, 0.6455], ["S", "1a", 0.2768, 0.7841, 0.6601], ["S", "1a", 0.4226, 0.2224, 0.351], ["S", "1a", 0.4391, 0.7149, 0.3588], ["S", "1a", 0.4885, 0.3845, 0.1604], ["S", "1a", 0.4897, 0.875, 0.1448], ["S", "1a", 0.5394, 0.6295, 0.8572], ["S", "1a", 0.5449, 0.1106, 0.8479], ["S", "1a", 0.779, 0.033, 0.6587], ["S", "1a", 0.7833, 0.5274, 0.6548], ["S", "1a", 0.9112, 0.4648, 0.3414], ["S", "1a", 0.9229, 0.9673, 0.3462], ["S", "1a", 0.9866, 0.6343, 0.1548], ["S", "1a", 0.9884, 0.1361, 0.162]], "relaxed_in": "r²SCAN", "starting_structure": "a calculated one from the Alexandria database"}, "ground_state": {"method": "r²SCAN", "program": "our DFT code", "energy_above_hull_meV_per_atom": 19, "magnetic_order": "antiferromagnetic"}, "notes_on_the_results": {"notes": ["The remaining notes are on the crystal's structure and ground state.", "Another structure of this formula, one from the Materials Project in space group C2, lies 7 meV per atom below the crystal.", "Without a U, the gap in r²SCAN of a compound with moments on an open d shell can be several times too narrow."]}, "run_times": {"this_property": ["Our DFT code, r²SCAN single point with Bader charges (56 atoms, 36 k-points, spin-polarised): 5.5 min on 16 vCPUs (Intel Xeon)."]}}